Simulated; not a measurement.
{"formula": "Mg3PtCu2", "space_group": "P-3m1", "property": "Bader charges", "method": {"name": "r²SCAN, with Bader's analysis of the density", "program": "our DFT code", "known_error": "In our tests on over 100 crystals, our DFT code's and VASP's mean charges of an element differed by 0.01 e in the median, and by about 0.3 e at most, in perchlorates, where our DFT code's match a calculation with all the electrons."}, "notes": ["Sites are numbered by element in the order of the structure's list, and are given only where an element's atoms differ by 0.05 e or more.", "A Bader charge is not an oxidation state: in a salt it's usually smaller, and in an alloy it also counts how the atoms share the space.", "Our own script averages the atoms' charges, and gives any maximum of the density on a bond between two like atoms of a non-metal or metalloid to those atoms.", "Electrons between the atoms, as in an electride, count as an atom's unless the density has a maximum there.", "The values leave out spin–orbit coupling."], "values": {"mean_charges_e": {"Mg": 1.58, "Pt": -2.49, "Cu": -1.13}, "charges_of_unlike_sites_e": {"Cu1": -0.75, "Cu2": -1.54, "Cu3": -1.12}, "mean_basin_volumes_Å3": {"Mg": 5.5, "Pt": 31.7, "Cu": 21.7}}, "structure": {"cell": {"a": 4.42, "c": 10.839}, "sites": [["Mg", "2c", 0, 0, 0.2497], ["Mg", "2d", "1/3", "2/3", 0.0829], ["Mg", "2d", "1/3", "2/3", 0.583], ["Pt", "2d", "1/3", "2/3", 0.8328], ["Cu", "1a", 0, 0, 0], ["Cu", "1b", 0, 0, 0.5], ["Cu", "2d", "1/3", "2/3", 0.3331]], "relaxed_in": "r²SCAN", "starting_structure": "a calculated one from the Alexandria database"}, "ground_state": {"method": "r²SCAN", "program": "our DFT code", "energy_above_hull_meV_per_atom": 61, "magnetic_order": "none"}, "run_times": {"this_property": ["Our DFT code, r²SCAN single point with Bader charges (12 atoms, 605 k-points): 43 s on 4 vCPUs (AMD EPYC)."]}}